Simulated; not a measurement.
{"material": "amorphous Er₀.₅Si₀.₅O₁.₂₇N₀.₃₂ on monolayer MoS₂", "family": "amorphous insulators on monolayer channels", "design": {"channel": "MoS2", "host": "Er", "guest": "Si", "share": 0.5, "nitrogen": 0.2}, "what": "one periodic stack of amorphous Er₀.₅Si₀.₅O₁.₂₇N₀.₃₂ and monolayer MoS₂, with two interfaces", "formula": "Er23Mo12H8N15O62S24Si23", "method": "A stack is periodic, with one perfect trigonal prismatic sheet of 12 formula units between the two faces of a film of the insulator. The film was melted and quenched alone by the learned potential PET-MAD, with every mass set to 25 u, and four hydrogens on each face, which extra anions balance (two H₂O in an oxide). Restraints kept it within 21 Å, the anions apart, and each hydrogen on an anion near its face. That potential, with D3's dispersion, laid the sheet on the film and set the stack's height. Then r²SCAN+rVV10 relaxed its atoms for up to about eight steps at Γ, and r²SCAN at one other k-point lined up the sheet and the film's middle by the potentials at their atoms. The insulator's edges are medians over 6 cells of the glass alone, which PET-MAD quenched and r²SCAN relaxed. They are from PBE0 with 1/ε∞ of exact exchange, in one snapshot of PET-MAD's zero-point and 300 K vibrations. The sheet is cut from the 2H crystal, as r²SCAN+rVV10 relaxes that. Its edges are the free sheet's in HSE06, each moved as spin–orbit coupling moves r²SCAN's. The code is our DFT code, but for the crystal, the spin–orbit shifts and the glass's ε∞, which are VASP's.", "check_against_measurements": {"summary": "This method failed its check, against 20 barriers for holes by photoemission on MoS₂ and WS₂ of one or more layers. A change of insulator was 1.31 eV off (root mean square), where 0.5 was allowed and predicting no change gives 1.28. The values were 1.0 eV off, and the worst, one each of TiO₂ and ZnO, 2.5 eV. Three changes of channel on silica were 0.95 eV off, against 0.57. Six conduction edges by internal photoemission were from 0.4 eV too low to 1.4 eV too high. These figures are from before hydrogen was tethered to the anions in the melt. The channel's gap, which the barrier for electrons subtracts, is unchecked, as are the density, the permittivity and the bonds.", "properties": {}}, "known_limit": "Where our DFT code holds a lanthanide's 4f shell in the core, it uses pslibrary's PAW files with an added f projector. That projector was set by agreement with VASP, so a repeat in VASP isn't wholly independent.", "caveats": ["The barriers rest on the dipoles of the film's faces, which the potential and the assumed amount of hydrogen set, and the standard errors leave that out. The potential feels no long-range field, and nothing keeps a film unpolarised. So a stack's barriers are for the film's middle, between faces whose own can differ by 2 eV. An insulator that is grown on a sheet may meet it quite differently, and its screening of the sheet's gap isn't included.", "A stack has a gap if r²SCAN gives it over 0.3 eV at its one k-point. The others are averaged in, and the mean is unsound if they are the majority.", "The learned potential treated Er as Y. DFT has Er with its 4f shell in the core, so the edges leave out any 4f levels.", "By our own rule, a cell is partly crystallised if its cations' strongest Bragg peak is over half a perfect crystal's. Glassy ones have 0.15 to 0.4 of it, and some lie between.", "The hybrid's gaps of these glasses can miss those of real films by about 2 eV either way. Silica's is 9.9 eV against a measured 8.9 (Afanas'ev and Stesmans, 2000).", "The quick quench leaves defects in some films, such as molecules of water, or silicon with under four anions."], "against_photoemission": "This very pair wasn't compared. In the check's SiO₂ on monolayer MoS₂, the insulator's conduction edge over the channel's valence edge is 1.41 eV above one group's measured value. In the check's SiO₂ on multilayer MoS₂, the insulator's conduction edge over the channel's valence edge is 0.97 eV above one group's measured value. Nitrogen moves the valence edge, and this design may miss by another amount.", "this_stack": {"electron_barrier_ev": 2.4, "hole_barrier_ev": 1.187, "r2scan_gap_at_one_k_point_ev": 1.59}, "mean_of_all_stacks": {"electron_barrier_ev": 2.751, "hole_barrier_ev": 0.829, "percent_with_a_gap": 93.75}, "partly_crystallised": false, "strongest_bragg_peak_of_the_cations": 0.187, "closest_pair_across_without_hydrogen": {"atoms": "S–O", "angstrom": 2.77}, "hydrogens_on_no_anion": 0, "oxygens_with_two_or_more_hydrogens": 1, "silicons_with_under_four_anions": 0, "quench_ps": 14.1, "structure_from_learned_potential": {"lattice_angstrom": [[11.0, 0.0, 0.0], [-5.5, 9.526, 0.0], [0.0, 0.0, 25.443]], "sites_fractional": [["Mo", 0.1659, 0.6654, 0.0531], ["S", 0.8308, 0.3304, 0.9921], ["S", 0.833, 0.3344, 0.1149], ["Mo", 0.332, 0.999, 0.0544], ["S", 0.9984, 0.6661, 0.9918], ["S", 0.997, 0.6635, 0.1122], ["Mo", 0.1645, 0.167, 0.0546], ["S", 0.8316, 0.8338, 0.9926], ["S", 0.8322, 0.8329, 0.115], ["Mo", 0.3315, 0.5018, 0.0546], ["S", 0.9983, 0.1656, 0.993], ["S", 0.9978, 0.1676, 0.1153], ["Mo", 0.4988, 0.8323, 0.0542], ["S", 0.1646, 0.499, 0.992], ["S", 0.1636, 0.5001, 0.1148], ["Mo", 0.4985, 0.3331, 0.0547], ["S", 0.1666, 0.0015, 0.993], ["S", 0.1645, 0.9995, 0.1152], ["Mo", 0.6655, 0.6664, 0.0536], ["S", 0.3308, 0.336, 0.995], ["S", 0.3314, 0.3345, 0.1158], ["Mo", 0.8317, 0.9994, 0.0543], ["S", 0.4991, 0.6667, 0.9929], ["S", 0.5006, 0.6666, 0.1146], ["Mo", 0.6668, 0.1655, 0.0548], ["S", 0.3329, 0.8338, 0.9927], ["S", 0.3303, 0.8316, 0.115], ["Mo", 0.8296, 0.4971, 0.0526], ["S", 0.5011, 0.1652, 0.9947], ["S", 0.4987, 0.1659, 0.1158], ["Mo", 0.9981, 0.8335, 0.0532], ["S", 0.6624, 0.4984, 0.9923], ["S", 0.6662, 0.5004, 0.1149], ["Mo", 0.9981, 0.333, 0.0535], ["S", 0.6657, 0.9993, 0.9932], ["S", 0.6653, 0.9985, 0.1156], ["O", 0.9515, 0.9178, 0.6028], ["O", 0.3954, 0.6076, 0.6504], ["Er", 0.9505, 0.8753, 0.2783], ["Er", 0.1481, 0.4253, 0.6196], ["O", 0.2794, 0.3607, 0.5729], ["O", 0.2922, 0.3839, 0.2562], ["Si", 0.8302, 0.5708, 0.7292], ["O", 0.9803, 0.3094, 0.6884], ["Si", 0.096, 0.2757, 0.8099], ["Er", 0.903, 0.0869, 0.6426], ["O", 0.9464, 0.5221, 0.7232], ["N", 0.0593, 0.4066, 0.7954], ["O", 0.127, 0.3108, 0.3571], ["Si", 0.4899, 0.8572, 0.5051], ["O", 0.752, 0.9456, 0.5711], ["O", 0.1965, 0.5392, 0.2973], ["Si", 0.2449, 0.7292, 0.54], ["O", 0.2677, 0.2051, 0.4073], ["O", 0.7777, 0.9712, 0.4139], ["O", 0.6958, 0.1877, 0.7439], ["N", 0.4284, 0.5317, 0.7528], ["Si", 0.6455, 0.9993, 0.4209], ["O", 0.9511, 0.1377, 0.8245], ["O", 0.7458, 0.8305, 0.7785], ["Er", 0.1305, 0.8731, 0.7982], ["O", 0.7345, 0.4013, 0.8712], ["O", 0.9337, 0.2912, 0.4525], ["O", 0.2805, 0.99, 0.3661], ["Si", 0.306, 0.2563, 0.6102], ["N", 0.482, 0.6106, 0.3092], ["O", 0.7161, 0.1543, 0.3861], ["O", 0.4219, 0.3235, 0.8185], ["O", 0.7536, 0.6372, 0.3009], ["Er", 0.8629, 0.5876, 0.4958], ["O", 0.6595, 0.6918, 0.5881], ["Si", 0.804, 0.8269, 0.5704], ["Si", 0.2989, 0.0794, 0.4198], ["O", 0.7362, 0.8305, 0.6771], ["N", 0.957, 0.0248, 0.7219], ["Er", 0.4903, 0.5303, 0.5379], ["O", 0.3217, 0.7826, 0.4797], ["O", 0.4114, 0.9587, 0.2759], ["O", 0.4728, 0.3673, 0.626], ["N", 0.3491, 0.6636, 0.2213], ["O", 0.9065, 0.744, 0.7321], ["O", 0.19, 0.0551, 0.8453], ["Er", 0.1803, 0.7734, 0.4049], ["Si", 0.3786, 0.3599, 0.7594], ["O", 0.2054, 0.56, 0.3995], ["Er", 0.5994, 0.26, 0.809], ["N", 0.5196, 0.3646, 0.3331], ["O", 0.6708, 0.1212, 0.857], ["O", 0.1813, 0.2112, 0.6568], ["Si", 0.0342, 0.4355, 0.7318], ["O", 0.4608, 0.0536, 0.6789], ["O", 0.6632, 0.2884, 0.6529], ["N", 0.3852, 0.4585, 0.4593], ["N", 0.9369, 0.3907, 0.3517], ["Er", 0.9366, 0.897, 0.4311], ["N", 0.2442, 0.7546, 0.8066], ["Er", 0.232, 0.7666, 0.2577], ["O", 0.9641, 0.6571, 0.8455], ["O", 0.4327, 0.781, 0.7294], ["Si", 0.5771, 0.3664, 0.6714], ["Si", 0.3628, 0.6111, 0.7133], ["Er", 0.4502, 0.6447, 0.4119], ["Si", 0.1138, 0.4555, 0.3505], ["O", 0.2004, 0.3027, 0.8624], ["O", 0.642, 0.4827, 0.5046], ["O", 0.1881, 0.5703, 0.5555], ["Si", 0.7924, 0.5571, 0.8475], ["Si", 0.4065, 0.8636, 0.7852], ["O", 0.628, 0.6021, 0.3901], ["Si", 0.1336, 0.118, 0.717], ["Si", 0.6329, 0.1467, 0.6841], ["O", 0.5085, 0.8966, 0.3861], ["N", 0.2035, 0.0144, 0.7213], ["O", 0.7425, 0.5012, 0.783], ["N", 0.9579, 0.7, 0.4248], ["O", 0.1838, 0.962, 0.4586], ["N", 0.1976, 0.2572, 0.7597], ["O", 0.0279, 0.0886, 0.4883], ["Si", 0.8379, 0.8498, 0.7256], ["O", 0.0519, 0.7847, 0.2241], ["N", 0.4193, 0.0264, 0.7812], ["O", 0.9718, 0.244, 0.5802], ["O", 0.6899, 0.0515, 0.6587], ["O", 0.3501, 0.601, 0.8721], ["Er", 0.2767, 0.2419, 0.3151], ["Er", 0.1336, 0.5822, 0.8557], ["O", 0.3894, 0.2248, 0.907], ["Si", 0.5944, 0.5437, 0.3274], ["Er", 0.1676, 0.3087, 0.4489], ["O", 0.5286, 0.7355, 0.4942], ["O", 0.0856, 0.7094, 0.3278], ["O", 0.1909, 0.543, 0.7053], ["Er", 0.8991, 0.109, 0.3385], ["O", 0.0032, 0.9902, 0.3549], ["O", 0.8468, 0.9922, 0.273], ["O", 0.6992, 0.6275, 0.8624], ["Er", 0.5541, 0.6751, 0.8242], ["Er", 0.4963, 0.0832, 0.3385], ["O", 0.7074, 0.5224, 0.6849], ["N", 0.4639, 0.2799, 0.7243], ["O", 0.5453, 0.8821, 0.819], ["Er", 0.8542, 0.1228, 0.5142], ["Si", 0.2867, 0.2156, 0.8589], ["O", 0.8636, 0.7931, 0.5156], ["Er", 0.7714, 0.045, 0.7808], ["Er", 0.5665, 0.8197, 0.6336], ["Er", 0.8732, 0.5681, 0.3526], ["N", 0.6153, 0.0143, 0.4848], ["Si", 0.3765, 0.0838, 0.726], ["Er", 0.116, 0.966, 0.5427], ["O", 0.1702, 0.0603, 0.2628], ["O", 0.1211, 0.7655, 0.5443], ["O", 0.2913, 0.1214, 0.5825], ["Er", 0.5323, 0.3814, 0.429], ["Si", 0.8441, 0.3168, 0.4073], ["O", 0.7715, 0.4058, 0.4268], ["O", 0.4642, 0.1523, 0.4311], ["O", 0.4133, 0.8325, 0.5654], ["Si", 0.3353, 0.544, 0.265], ["H", 0.0154, 0.7485, 0.1897], ["H", 0.5434, 0.7158, 0.3017], ["H", 0.1999, 0.0628, 0.227], ["H", 0.4393, 0.7186, 0.2009], ["H", 0.6029, 0.0164, 0.8566], ["H", 0.4704, 0.3158, 0.9136], ["H", 0.7173, 0.1546, 0.8904], ["H", 0.3281, 0.5155, 0.8905]]}, "structure_after_r2scan": {"lattice_angstrom": [[11.0, 0.0, 0.0], [-5.5, 9.526, 0.0], [0.0, 0.0, 25.443]], "sites_fractional": [["Mo", 0.1844, 0.6817, 0.0536], ["S", 0.8501, 0.3468, 0.9921], ["S", 0.8512, 0.3495, 0.1154], ["Mo", 0.3506, 0.0156, 0.0541], ["S", 0.0175, 0.6817, 0.9917], ["S", 0.0159, 0.6798, 0.1134], ["Mo", 0.184, 0.1827, 0.0544], ["S", 0.8507, 0.849, 0.9922], ["S", 0.8516, 0.8484, 0.1154], ["Mo", 0.3504, 0.517, 0.055], ["S", 0.0174, 0.1815, 0.9926], ["S", 0.0171, 0.1823, 0.1157], ["Mo", 0.5174, 0.8489, 0.0544], ["S", 0.1837, 0.5151, 0.9922], ["S", 0.1826, 0.5153, 0.1157], ["Mo", 0.5173, 0.3492, 0.0544], ["S", 0.1844, 0.0165, 0.9927], ["S", 0.1837, 0.0154, 0.1154], ["Mo", 0.6846, 0.6821, 0.0538], ["S", 0.3502, 0.3524, 0.9945], ["S", 0.3506, 0.3494, 0.1162], ["Mo", 0.851, 0.0151, 0.0542], ["S", 0.5174, 0.6824, 0.9929], ["S", 0.5192, 0.6827, 0.1156], ["Mo", 0.6847, 0.1817, 0.0547], ["S", 0.3514, 0.8493, 0.9925], ["S", 0.3495, 0.8485, 0.1155], ["Mo", 0.8493, 0.5138, 0.0529], ["S", 0.5195, 0.182, 0.9939], ["S", 0.5172, 0.182, 0.1159], ["Mo", 0.0176, 0.8492, 0.0534], ["S", 0.6824, 0.5148, 0.9921], ["S", 0.685, 0.5156, 0.1152], ["Mo", 0.0172, 0.3485, 0.0538], ["S", 0.6842, 0.0152, 0.9929], ["S", 0.6846, 0.0149, 0.1159], ["O", 0.9463, 0.914, 0.6022], ["O", 0.3957, 0.6043, 0.6497], ["Er", 0.9576, 0.8831, 0.2858], ["Er", 0.1448, 0.4193, 0.6185], ["O", 0.278, 0.3616, 0.5735], ["O", 0.2965, 0.3953, 0.257], ["Si", 0.8263, 0.5619, 0.728], ["O", 0.9755, 0.3016, 0.686], ["Si", 0.0897, 0.2662, 0.8077], ["Er", 0.8986, 0.0816, 0.6414], ["O", 0.9453, 0.5173, 0.721], ["N", 0.0549, 0.3991, 0.7933], ["O", 0.1274, 0.3162, 0.358], ["Si", 0.4858, 0.8568, 0.5057], ["O", 0.7498, 0.944, 0.5705], ["O", 0.1888, 0.5402, 0.2972], ["Si", 0.2431, 0.7291, 0.5422], ["O", 0.2641, 0.2, 0.405], ["O", 0.7807, 0.9734, 0.416], ["O", 0.6894, 0.1779, 0.7429], ["N", 0.4248, 0.5213, 0.7519], ["Si", 0.647, 0.9979, 0.4227], ["O", 0.9432, 0.1298, 0.8222], ["O", 0.7353, 0.8243, 0.7758], ["Er", 0.1241, 0.8652, 0.7964], ["O", 0.715, 0.3889, 0.8706], ["O", 0.9299, 0.2835, 0.4516], ["O", 0.2744, 0.9717, 0.3694], ["Si", 0.3017, 0.2518, 0.6086], ["N", 0.4779, 0.6253, 0.3117], ["O", 0.7124, 0.1506, 0.3867], ["O", 0.4156, 0.3103, 0.8178], ["O", 0.7584, 0.6575, 0.3076], ["Er", 0.8438, 0.5793, 0.4946], ["O", 0.6499, 0.6883, 0.5851], ["Si", 0.7986, 0.8228, 0.5698], ["Si", 0.2921, 0.0725, 0.4196], ["O", 0.7314, 0.8192, 0.6745], ["N", 0.9501, 0.0167, 0.7202], ["Er", 0.4786, 0.529, 0.535], ["O", 0.3164, 0.7828, 0.4811], ["O", 0.3993, 0.9401, 0.2796], ["O", 0.4679, 0.3574, 0.6258], ["N", 0.3423, 0.6694, 0.2216], ["O", 0.8983, 0.7349, 0.7326], ["O", 0.1818, 0.0437, 0.8438], ["Er", 0.1645, 0.7639, 0.408], ["Si", 0.3738, 0.3492, 0.7586], ["O", 0.2005, 0.5688, 0.3988], ["Er", 0.5934, 0.25, 0.8065], ["N", 0.5177, 0.3859, 0.3353], ["O", 0.6652, 0.1134, 0.8523], ["O", 0.1765, 0.203, 0.6553], ["Si", 0.0301, 0.4272, 0.7295], ["O", 0.4546, 0.041, 0.6786], ["O", 0.656, 0.2754, 0.6512], ["N", 0.3706, 0.4515, 0.458], ["N", 0.9321, 0.3911, 0.3531], ["Er", 0.9302, 0.8925, 0.4334], ["N", 0.235, 0.7476, 0.8044], ["Er", 0.217, 0.758, 0.2618], ["O", 0.9545, 0.6415, 0.8445], ["O", 0.429, 0.77, 0.7311], ["Si", 0.572, 0.3554, 0.6706], ["Si", 0.3604, 0.6022, 0.7122], ["Er", 0.4372, 0.6419, 0.4138], ["Si", 0.1086, 0.4587, 0.3513], ["O", 0.1935, 0.2924, 0.8605], ["O", 0.6279, 0.4836, 0.5014], ["O", 0.1886, 0.5705, 0.558], ["Si", 0.7821, 0.545, 0.8458], ["Si", 0.3997, 0.855, 0.7848], ["O", 0.6193, 0.6144, 0.3948], ["Si", 0.1271, 0.1082, 0.7153], ["Si", 0.6267, 0.1347, 0.683], ["O", 0.5103, 0.8921, 0.3879], ["N", 0.1971, 0.0041, 0.7203], ["O", 0.7383, 0.4866, 0.7812], ["N", 0.9449, 0.6947, 0.4256], ["O", 0.1739, 0.9588, 0.4591], ["N", 0.1926, 0.2472, 0.7584], ["O", 0.0227, 0.0834, 0.4892], ["Si", 0.8305, 0.8421, 0.724], ["O", 0.0544, 0.7986, 0.2272], ["N", 0.4131, 0.0179, 0.781], ["O", 0.9692, 0.2399, 0.5798], ["O", 0.6859, 0.0396, 0.6591], ["O", 0.3398, 0.5891, 0.8667], ["Er", 0.2843, 0.259, 0.3159], ["Er", 0.1277, 0.5739, 0.8512], ["O", 0.3778, 0.2151, 0.9077], ["Si", 0.5946, 0.5644, 0.3314], ["Er", 0.159, 0.2942, 0.4466], ["O", 0.519, 0.731, 0.4938], ["O", 0.0725, 0.7038, 0.3302], ["O", 0.1883, 0.5325, 0.7034], ["Er", 0.9018, 0.1115, 0.3433], ["O", 0.0038, 0.995, 0.3604], ["O", 0.856, 0.9986, 0.2776], ["O", 0.6907, 0.6199, 0.8573], ["Er", 0.547, 0.669, 0.8209], ["Er", 0.486, 0.0568, 0.3432], ["O", 0.7042, 0.5116, 0.6832], ["N", 0.4604, 0.2693, 0.7239], ["O", 0.5384, 0.8747, 0.8197], ["Er", 0.8543, 0.1202, 0.5144], ["Si", 0.2792, 0.2044, 0.8577], ["O", 0.8593, 0.7875, 0.5158], ["Er", 0.7644, 0.037, 0.7791], ["Er", 0.5648, 0.8115, 0.6316], ["Er", 0.863, 0.5654, 0.3548], ["N", 0.6146, 0.013, 0.486], ["Si", 0.3701, 0.0728, 0.7252], ["Er", 0.1083, 0.9587, 0.5427], ["O", 0.1799, 0.0662, 0.2712], ["O", 0.1216, 0.7678, 0.5473], ["O", 0.285, 0.1198, 0.5778], ["Er", 0.5191, 0.3796, 0.4272], ["Si", 0.8388, 0.314, 0.4081], ["O", 0.7651, 0.4015, 0.4287], ["O", 0.4593, 0.1517, 0.429], ["O", 0.4132, 0.831, 0.5665], ["Si", 0.3339, 0.5536, 0.2661], ["H", 0.015, 0.7629, 0.193], ["H", 0.5323, 0.732, 0.3068], ["H", 0.2123, 0.0533, 0.2377], ["H", 0.4363, 0.7366, 0.2053], ["H", 0.5957, 0.0057, 0.8513], ["H", 0.467, 0.3014, 0.9095], ["H", 0.7109, 0.1472, 0.8859], ["H", 0.3136, 0.4962, 0.8798]]}, "definitions": "The barrier for holes is the channel's valence edge less the insulator's, and that for electrons is the insulator's conduction edge less the channel's. By our own rule, the glass's valence edge passes over one filled level for every 20 anions, which in oxides usually puts it 0.2 to 0.7 eV under the highest, and with nitrogen can put it further. Its conduction edge passes over up to as many empty levels that are spread over fewer than ten atoms.", "run_times": ["r²SCAN and HSE06 on the channel in our DFT code, 2 runs (3 to 12 atoms): 8 to 30 s each on 16 vCPUs (AMD EPYC, Intel Xeon).", "melt, quench and vibrations of the glass with PET-MAD, 6 runs (109 atoms): 1,514 to 2,383 s each on 4 vCPUs (AMD EPYC).", "r²SCAN relaxation of the glass in our DFT code, 6 runs (109 atoms): 130 to 353 s each on 16 vCPUs (AMD EPYC).", "levels of the glass in our DFT code, once with HSE06 and twice with dielectric-dependent PBE0, 6 runs (109 atoms): 195 to 494 s each on 16 vCPUs (AMD EPYC).", "melt and quench of the film with PET-MAD, 16 runs (131 atoms): 1,074 to 2,327 s each on 4 vCPUs (AMD EPYC, Intel Xeon).", "relaxation of the sheet on the film with PET-MAD and D3, 16 runs (167 atoms): 267 to 628 s each on 4 vCPUs (AMD EPYC, Intel Xeon).", "r²SCAN+rVV10 relaxation of the stack in our DFT code, 16 runs (167 atoms): 68 to 155 s each on 16 vCPUs (AMD EPYC, Intel Xeon)."]}